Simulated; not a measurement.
{"formula": "BaAu3", "space_group": "Pmmm", "property": "optical response and colour of a metal", "method": {"name": "r²SCAN", "program": "dft", "known_error": "In our tests on 21 metals, its reflectance near 633 nm missed the measured one by 4 percentage points in the median, but by 19 to 28 in copper, TiN and AuAl₂, and in an earlier test by 38 in VN."}, "notes": ["The spectrum is that of independent particles, without local fields or spin–orbit coupling. The free electrons' damping isn't calculated, but taken as 0.1 eV. The transitions between bands are smeared by 0.1 eV, and their lifetimes, which would smooth peaks and dips, are left out.", "A reflectance is a flat surface's at normal incidence, and the colour is that of its mirror reflection in daylight. They and ε are means over polarisations. The film is free-standing and has that mean ε, and the sunlight is AM1.5G. The sphere is far smaller than the wavelength, and a value for a range is a mean over photon energy.", "r²SCAN puts the filled d bands of Au too high, so any transitions from them begin too low, in a true metal by some tenths of an eV.", "The lowest plasmon is taken as the first energy at which ε₁ rises through zero with an ε₂ under 2, or under 5 if that zero is sharp. The strongest peak of energy loss can lie far higher. Over 8 eV ε₁ often grazes zero, so the plasmon can be many eV wide, and another zero could have counted. Its energy hasn't been tested against measurement."], "structure": {"cell": {"a": 4.28, "b": 4.833, "c": 5.39}, "sites": [["Ba", "1a", 0, 0, 0], ["Au", "1d", 0.5, 0, 0.5], ["Au", "2t", 0.5, 0.5, 0.2477]], "relaxed_in": "r²SCAN", "starting_structure": "a calculated one from the Alexandria database"}, "values": {"unscreened_plasma_energy_of_free_electrons_eV": 4.74, "least_unscreened_plasma_energy_over_polarisations_eV": 2.95, "polarisation_of_plasmon_and_onset": "along b", "lowest_plasmon_eV": 9.06, "interband_onset_eV": null, "reflectance_percent": {"450 nm": 43, "550 nm": 47, "633 nm": 46, "650 nm": 46}, "permittivity_at_633_nm": {"ε1": -2.0, "ε2": 15}, "interband_ε2": {"0.5 eV": 3.7, "0.75 eV": 4.6, "1 eV": 4.8, "1.25 eV": 6.7, "1.5 eV": 15, "2 eV": 14, "3 eV": 6.0, "5 eV": 5.0}, "plasmonic_quality_−ε1/ε2_at_633_nm": 0.14, "colour_CIELAB": {"L*": 74, "a*": -1, "b*": 4, "C*": 4}, "sunlight_absorbed_by_an_opaque_piece_percent": 52, "daylight_through_a_10_nm_film_percent": 38, "width_of_hyperbolic_range_eV": 0.0, "absorption_of_a_small_sphere_in_water_um2_per_um3": {"400 to 700 nm": 18, "700 to 1350 nm": 9.0}, "mean_interband_ε2_from_800_to_2500_nm": 6.6}, "ground_state": {"method": "r²SCAN", "program": "dft", "energy_above_hull_meV_per_atom": 40, "magnetic_order": "none"}, "notes_on_the_results": {"notes": ["The free electrons' plasma energy is 4.74 eV (2.9 along a, 5.5 along b and 5.4 along c). The plasmon is given for light polarised along b, where the crystal conducts best. That polarisation's ε₁ first rises through zero at 1.16 eV, but with an ε₂ of 11 that is too damped to count as a plasmon. The lowest zero that is sharp, or has little loss, is the plasmon at 9.06 eV.", "Up to 8 eV, the mean ε₂ of the transitions between bands has a local peak of 18 at 1.7 eV. For light polarised along b, the ε₂ of the transitions between bands is already over 1 at 0.3 eV, the lowest energy that is looked at, so no onset is given. A clear window, in which it stays under 1 just above the plasmon, is looked for only where the plasmon lies under 5 eV.", "At 633 nm, by axis, ε is 5.0 + 2.2i along a, −8.4 + 19i along b and −2.7 + 24i along c. Depending on the polarisation, it reflects 17% along a, 63% along b and 58% along c, a contrast of 46 points.", "Between 0.5 and 5 eV, a small sphere of it in water absorbs with its most prominent peak at 1.07 eV, where its cross-section for each volume is 16 μm² per μm³ and ε is −0.82 + 2.3i for the polarisation that absorbs most. By 5 eV that cross-section has risen further, to 63. The sphere's plasmon needs ε₁ near −3.5 and a small ε₂.", "From 1.65 eV to 6.39 eV, ε₁ is negative for one polarisation and positive for another, and that is the widest of several such stretches. But to count as hyperbolic it has to be larger in size than ε₂ in both, and no such range is 0.05 eV wide. Within that stretch it comes nearest at 2.36 eV, where ε is 5.8 + 2.5i along a, −7.4 + 11i along b and −5.2 + 13i along c.", "The remaining notes are on the crystal's structure and ground state.", "Another structure of this formula, one from Alexandria in space group Pnma, lies 10 meV per atom below the crystal."]}, "run_times": {"this_property": ["r²SCAN single point with independent-particle optics (4 atoms, 500 k-points, 71 bands, k·p interpolation between the k-points): 57 s on 4 vCPUs (Intel Xeon)."]}}